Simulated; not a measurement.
{"formula": "La3Zn4Si4", "space_group": "Immm", "property": "electric field gradients and quadrupole couplings", "method": {"name": "r²SCAN", "program": "dft", "known_error": "In our tests on 74 crystals, 83 quadrupole couplings of various elements lay typically 10% from the measured ones, and within 25% four times in five, though small ones can be far off."}, "notes": ["The gradients are for atoms at rest. Vzz is the tensor's principal value of largest size. A coupling is the size of eQVzz/h, for the isotope's tabulated quadrupole moment Q (Stone, IAEA, INDC(NDS)-0833, 2021). A site's number counts its element's sites in the structure's order."], "caution": "Some of these results are doubtful; see the notes after them.", "values": {"sites": {"La1": {"Vzz_1e21_V_per_m2": -4.14, "asymmetry": 0.36, "Vzz_axis": "along c", "isotope": "139La", "quadrupole_coupling_size_MHz": 20.6, "highest_NQR_line_MHz": 4.36}, "La2": {"Vzz_1e21_V_per_m2": -4.37, "asymmetry": 0.44, "Vzz_axis": "along a", "isotope": "139La", "quadrupole_coupling_size_MHz": 21.8, "highest_NQR_line_MHz": 4.57}, "Zn1": {"Vzz_1e21_V_per_m2": -3.06, "asymmetry": 0.32, "isotope": "67Zn", "quadrupole_coupling_size_MHz": 9.03, "highest_NQR_line_MHz": 2.66}, "Zn2": {"Vzz_1e21_V_per_m2": 0.73, "asymmetry": 0.9, "isotope": "67Zn", "quadrupole_coupling_size_MHz": 2.15, "highest_NQR_line_MHz": 0.578}, "Si1": {"Vzz_1e21_V_per_m2": 1.99, "asymmetry": 0.64}, "Si2": {"Vzz_1e21_V_per_m2": 0.77, "asymmetry": 0.25}}}, "structure": {"cell": {"a": 4.226, "b": 4.336, "c": 24.64}, "sites": [["La", "2a", 0, 0, 0], ["La", "4j", 0.5, 0, 0.1469], ["Zn", "4i", 0, 0, 0.2495], ["Zn", "4j", 0.5, 0, 0.4047], ["Si", "4i", 0, 0, 0.4517], ["Si", "4j", 0.5, 0, 0.3067]], "relaxed_in": "r²SCAN", "starting_structure": "a calculated one from the Open Quantum Materials Database"}, "ground_state": {"method": "r²SCAN", "program": "dft", "energy_above_hull_meV_per_atom": 5, "magnetic_order": "none"}, "notes_on_the_results": {"notes": ["At Zn1, Zn2, Si1 and Si2, a coarser mesh of k-points may change the gradient by up to a quarter, or by 0.04 × 10²¹ V/m² where it is small.", "Where the asymmetry is near 1, Vzz's sign and axis say little."]}, "run_times": {"this_property": ["r²SCAN single point with electric field gradients (11 atoms, 880 k-points): 15 s on 16 vCPUs (AMD EPYC).", "r²SCAN single point with electric field gradients (11 atoms, 400 k-points): 22 s on 4 vCPUs (AMD EPYC).", "Together these used 5.5 vCPU-minutes."]}}